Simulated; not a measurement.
{"formula": "SnTa3Se6", "space_group": "P6_3/mcm", "property": "relaxed structure and formation energy", "method": {"name": "r²SCAN", "program": "dft", "known_error": "On compounds other than oxides and halides in our tests, it missed measured formation enthalpies by 0.06 eV per atom and volumes by 1.6% on average. Its competing phases and elements may have used any of our builds. Put on one zero, their energies agreed within 0.13 meV per atom in nine of ten, but about one magnetic run in fifty ended in another state."}, "notes": ["A learned potential took the relaxation's first steps, and DFT finished it. No distortion of lower symmetry was looked for, except any that an order of spins or orbitals brings, so the crystal may be unstable against one.", "The values with spin–orbit coupling rest on a further run, with no atom moved. All the others leave it out.", "The hull is built from a list of measured and predicted phases of these elements, in the same method. Most of those were relaxed by a learned potential and then loosely by DFT, which in a few left the potential's cell as it was.", "In our tests the cohesive energies of 22 transition metals missed by 0.4 eV per atom on average, and a compound carries its elements' errors in proportion.", "The states at the Fermi level are averaged over about 0.1 eV.", "A label such as Ta1 counts that element's sites, in the structure's order.", "The formation energy is relative to grey Sn, bcc Ta and trigonal Se.", "Our list of phases has no other structure of this formula, so none was compared."], "structure": {"cell": {"a": 6.034, "c": 15.178}, "sites": [["Sn", "2b", 0, 0, 0], ["Ta", "2a", 0, 0, 0.25], ["Ta", "4c", "1/3", "2/3", 0.25], ["Se", "12k", 0.3368, 0, 0.1412]], "relaxed_in": "r²SCAN", "before_relaxation": {"source": "a guess, made by putting other elements into another crystal's structure, and relaxing or resizing it with learned potentials", "space_group": "P6_3/mcm", "cell": {"a": 6.052, "c": 15.306}, "sites": [["Sn", "2b", 0, 0, 0], ["Ta", "2a", 0, 0, 0.25], ["Ta", "4c", "1/3", "2/3", 0.25], ["Se", "12k", 0.3358, 0, 0.1423]]}}, "values": {"formation_energy_eV_per_atom": -0.846, "energy_above_hull_meV_per_atom": 7, "cohesive_energy_eV_per_atom": 5.08, "band_gap_eV": 0.0, "states_at_fermi_level_per_eV_per_atom": 0.3, "unenhanced_sommerfeld_coefficient_mJ_per_K2_per_mol_of_atoms": 0.71, "density_g_per_cm3": 7.88, "volume_Å3_per_atom": 23.93, "magnetic_order": "none", "formation_energy_with_spin_orbit_eV_per_atom": -0.84, "band_gap_with_spin_orbit_eV": 0.0, "states_at_fermi_level_with_spin_orbit_per_eV_per_atom": 0.3, "dimensions_of_bonding": 3, "is_polar": false, "nearest_neighbours_Å": {"Ta–Se": 2.59, "Sn–Se": 2.95}, "neighbours": {"Sn": "6 Se at 2.95 Å", "Ta1": "6 Se at 2.62 Å and 6 Ta at 3.48 Å [TaSe₆ trigonal prism]", "Ta2": "6 Se at 2.59 Å and 6 Ta at 3.48 Å [TaSe₆ trigonal prism]", "Se": "3 Ta (2 at 2.59 and 1 at 2.62 Å) and 1 Sn at 2.95 Å"}, "shortest_distances_of_other_pairs_Å": {"Sn–Ta": 3.79}, "lowest_mixture_of_other_formulas": [{"formula": "SnTa4Se8", "space_group": "P6_3/mmc", "share_of_atoms": 0.975, "formation_energy_eV_per_atom": -0.874, "structure_is_by_analogy": true}, {"formula": "Sn", "share_of_atoms": 0.025}], "energy_above_that_mixture_meV_per_atom": 7}, "notes_on_the_results": {"notes": ["Through its 6 Se, Sn shares faces with 2 Ta, and corners with 12 Ta. Through its 6 Se, Ta1 shares faces with 2 Sn, and edges with 6 Ta. Through its 6 Se, Ta2 shares edges with 6 Ta, and corners with 6 Sn.", "The relaxed crystal is itself among the listed phases, one built by analogy with a form of SnTa₃S₆.", "No lower state came from starting with parallel or opposed spins."]}, "run_times": {"relaxation_and_ground_state": ["The learned potential PET-MAD, first guess at the structure, which DFT may not use (20 atoms): 12 s on 4 vCPUs (Intel Xeon).", "r²SCAN single point, 2 runs (20 atoms): 16 s (108 k-points, light settings) and 55 s (32 k-points, spin-polarised) on 4 vCPUs (Intel Xeon).", "r²SCAN single point, 10 runs: from 14 s (20 atoms, 108 k-points, spin-polarised, light settings) to 50 s (40 atoms, 54 k-points, spin-polarised, light settings) on 16 vCPUs (Intel Xeon), summing to 4.8 min.", "r²SCAN relaxation (20 atoms, 108 k-points, 5 steps): 15 s on 16 vCPUs (Intel Xeon).", "r²SCAN single point with band energies (20 atoms, 147 k-points, bands at 72 k-points): 27 s on 16 vCPUs (Intel Xeon).", "r²SCAN single point with density of states (20 atoms, 50 k-points, 400-point k-mesh for the density of states): 19 s on 16 vCPUs (Intel Xeon).", "r²SCAN+SOC single point with density of states (20 atoms, 50 k-points, 400-point k-mesh for the density of states): 79 s on 16 vCPUs (Intel Xeon).", "Together these used 2.0 vCPU-hours."]}}